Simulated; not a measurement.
{"formula": "Zr3CoCu2", "space_group": "Cmmm", "property": "magnetic moments under pressure", "method": {"name": "r²SCAN, from cells of slightly less and more volume with the shape and atoms relaxed, at 0 K", "program": "dft", "known_error": "In our tests of r²SCAN on three strongly magnetic metals, the net moment's fall with pressure was within 12% of the measured one in two of them, but three times too small in YFe₂, and in 29 crystals whose d ln m/d ln V was 1 or more, another meta-GGA found no magnetic order in half, and typically differed by a factor of two in the rest."}, "notes": ["The remaining notes are on the crystal's structure and ground state.", "r²SCAN puts the magnetic metals Cr, Fe and Co too low in energy beside many of their compounds, so one that has been made can seem unstable, most of all where that element is among its competing phases.", "r²SCAN can give a metal moments that are too large, or that the real one lacks, and can choose the wrong order."], "structure": {"cell": {"a": 4.612, "b": 13.746, "c": 3.235}, "sites": [["Zr", "2a", 0, 0, 0], ["Zr", "4i", 0, 0.3373, 0], ["Co", "2c", 0.5, 0, 0.5], ["Cu", "4j", 0, 0.1705, 0.5]], "relaxed_in": "r²SCAN", "starting_structure": "a calculated one from the Alexandria database"}, "values": {"log_moment_slope_with_log_volume": 1.67, "hydrostatic_bulk_modulus_GPa": 125}, "ground_state": {"method": "r²SCAN", "program": "dft", "energy_above_hull_meV_per_atom": 39, "magnetic_order": "ferrimagnetic"}, "notes_on_the_results": {"notes": ["With 2% less and more volume (steps of 0.02 in ln V), and the shape and atoms relaxed, in the same magnetic order, the pressure changes by +2.59 and −2.40 GPa, which is a bulk modulus of 125 GPa. Each 1% of volume changes a by 0.33%, b by 0.33% and c by 0.35%.", "The integral of the spin density's size, which is 0.60 μB per atom, changes by −3.51% when squeezed and by +3.15% when stretched, so d ln m/d ln V is 1.67. The net moment changes by −0.043 and +0.037 μB per formula unit."]}, "run_times": {"this_property": ["r²SCAN relaxation in a fixed cell, 6 runs (6 atoms, 864 k-points, spin-polarised): from 12 s (3 steps) to 39 s (4 steps) on 16 vCPUs, summing to 3.0 min."]}}